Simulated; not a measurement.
{"formula": "KNa3Cl4", "space_group": "Cmmm", "property": "orbital make-up of the electronic states", "method": {"name": "r²SCAN+rVV10, with Löwdin's projections of the states", "program": "our DFT code", "known_error": "In our tests on 61 crystals, our DFT code and VASP agreed within 0.05 eV on a centre and 1 point on a share nine times in ten, but another choice of orbitals often changes a share by 10 to 60% of itself, and typically moves a centre by 0.1 eV, or by 0.3 for an early metal's d and 0.7 for a metal's p."}, "notes": ["Our DFT code projects the states on free atoms' orbitals, made orthogonal by Löwdin's method, and our own script averages over energy, so counts and shares are approximate.", "A shell's centre is the mean energy of the middle 80% of its filled states, over all its element's atoms, and its marks are the means around their 10% and 90% points. Its count includes its share of the bonds, so a formally empty shell has one too.", "Energies are from the valence-band top, and states are counted down to −17 eV. A shell may have gaps between its marks, so its centre is a mean and needn't be a level. Weight in a distant band can pull a mark far out, and the centre too.", "The shares of the highest filled and the lowest empty state are means over any states that are degenerate with them. Those within 0.3 eV can differ, since a flatter band nearby can outweigh that state.", "The remaining notes are on the crystal's structure and ground state.", "The gap of a halide in r²SCAN+rVV10 is typically 25 to 35% too narrow, by our tests."], "caution": "Some of these results are doubtful; see the notes after them.", "structure": {"cell": {"a": 8.171, "b": 11.512, "c": 4.052}, "sites": [["K", "2a", 0, 0, 0], ["Na", "2b", 0.5, 0, 0], ["Na", "4f", 0.25, 0.25, 0.5], ["Cl", "4h", 0.2697, 0, 0.5], ["Cl", "4i", 0, 0.2593, 0]], "relaxed_in": "r²SCAN+rVV10", "starting_structure": "a calculated one from the Alexandria database"}, "values": {"filled_shells": {"K 3p": {"electrons_per_atom": 6.0, "centre_eV": -10.65, "lower_mark_eV": -10.8, "upper_mark_eV": -10.6}, "Cl 3p": {"electrons_per_atom": 5.8, "centre_eV": -0.72, "lower_mark_eV": -1.5, "upper_mark_eV": -0.2}}, "shares_within_0.3_eV_of_the_valence_band_top_percent": {"Cl 3p": 99, "the rest": 1}, "shares_within_0.3_eV_of_the_conduction_band_bottom_percent": {"Cl 3p": 2, "the rest": 98}, "shares_of_the_highest_filled_state_percent": {"Cl 3p": 99, "the rest": 1}, "shares_of_the_lowest_empty_state_percent": {"the rest": 100}}, "ground_state": {"method": "r²SCAN+rVV10", "program": "our DFT code", "energy_above_hull_meV_per_atom": 25, "magnetic_order": "none"}, "notes_on_the_results": {"notes": ["The highest energy at which K 3p holds most of the states is −10.51 eV, and the next band begins 8.60 eV above that.", "The rest of the states lies in shells that aren't named, such as most elements' outer s, or in no orbital, as between the atoms. At the conduction-band bottom it is so large that the named shells are a poor description. Most metals' empty p shells aren't projected on, so their neighbours' counts and shares take in part of that weight."]}, "run_times": {"this_property": ["Our DFT code, r²SCAN+rVV10 single point with density of states (8 atoms, 96 k-points, 1,134-point k-mesh for the density of states): 18 s on 16 vCPUs (Intel Xeon)."]}}